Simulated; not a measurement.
{"formula": "K2Ni(C4O2S2)2·2H2O", "space_group": "P2_1/c", "property": "spin–orbit splittings at the band edges", "method": {"name": "r²SCAN with spin–orbit coupling", "program": "dft", "known_error": "In our tests on 11 semiconductors with no atom heavier than tellurium, r²SCAN's split-off energies were typically 5% under the measured ones (in Carrier and Wei, arXiv:cond-mat/0403409), while its gaps are usually too narrow, and its spin splittings have had only one test against measurement (Sakano et al., arXiv:1205.3005)."}, "notes": ["The bands, and so the gap, were made self-consistent with spin–orbit coupling, with no atom moved.", "The crystal has an inversion, which with time reversal keeps every level twofold, so no band's spins are split.", "Coordinates of k are in the reciprocal axes of the conventional cell.", "The remaining notes are on the crystal's structure and ground state.", "The gap in r²SCAN+rVV10 is typically 20 to 30% too narrow, by our tests."], "values": {"r²SCAN_gap_without_the_coupling_eV": 1.33, "r²SCAN_gap_with_the_coupling_eV": 1.32, "valence_top_at": "Γ", "conduction_bottom_at": "zone-boundary point k = (0.5, 0, 0)", "valence_spin_splitting_meV": 0, "valence_spin_splitting_coefficient_α_eV_Å": 0, "conduction_spin_splitting_meV": 0, "conduction_spin_splitting_coefficient_α_eV_Å": 0}, "structure": {"cell": {"a": 8.065, "b": 15.178, "c": 5.879, "beta": 91.04}, "sites": [["K", "4e", 0.4477, 0.1474, 0.0088], ["Ni", "2a", 0, 0, 0], ["H", "4e", 0.1297, 0.2065, 0.74], ["H", "4e", 0.2286, 0.183, 0.5311], ["C", "4e", 0.221, 0.5145, 0.9122], ["C", "4e", 0.2187, 0.6009, 0.8291], ["C", "4e", 0.3357, 0.537, 0.0996], ["C", "4e", 0.337, 0.6308, 0.0075], ["O", "4e", 0.2362, 0.217, 0.6705], ["O", "4e", 0.4077, 0.0005, 0.7562], ["O", "4e", 0.414, 0.6972, 0.0593], ["S", "4e", 0.1197, 0.0695, 0.2851], ["S", "4e", 0.1101, 0.6294, 0.591]], "relaxed_in": "r²SCAN+rVV10", "starting_structure": "a calculated one from the Open Quantum Materials Database"}, "ground_state": {"method": "r²SCAN+rVV10", "program": "dft", "energy_above_hull_meV_per_atom": 288, "magnetic_order": "none"}, "notes_on_the_results": {"notes": ["Without the coupling, neither edge is a threefold level that lies clear of the other bands, so no split-off energy is given."]}, "run_times": {"this_property": ["r²SCAN single point (50 atoms, 12 k-points): 32 s on 4 vCPUs (Intel Xeon).", "r²SCAN single point (50 atoms, 56 k-points): 30 s on 16 vCPUs (Intel Xeon).", "r²SCAN single point with band energies, 2 runs (50 atoms, 12 k-points): 7 s (bands at 10 k-points) and 36 s (bands at 46 k-points) on 16 vCPUs.", "r²SCAN+SOC single point with band energies (50 atoms, 12 k-points, with a search for the band edges over many further k-points): 18 s on 16 vCPUs (AMD EPYC).", "Together these used 26 vCPU-minutes."]}}